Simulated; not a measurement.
{"formula": "Y2ScN3", "space_group": "P-3m1", "property": "surface energy and band edges", "of": {"face": "(1 0 -1 2)", "termination": "Y2ScN3, with Y2ScN3 at 2.38 Å beneath it as cut"}, "method": {"name": "r²SCAN on a slab, with HSE06 for the band edges that are marked so", "program": "dft", "known_error": "In our tests on ten faces, ionisation energies were on average 0.4 eV off in HSE06 and 0.8 in r²SCAN, and up to 1.1 and 1.7 too low (MgO), and seven faces' affinities 0.3 and 0.4 eV off on average, and up to 0.9 and 1.2; the surface energy is untested."}, "notes": ["The cut breaks 11.7 Y–N (2.41 to 2.42 Å) and 5.9 Sc–N (2.33 Å) bonds per nm², for the two new faces together.", "The slab is bare and stoichiometric. A learned potential (PET-OMat) chose its cut and starting positions, from which r²SCAN relaxed it, with its middle held. A reconstruction may have been missed."], "caution": "The crystal's structure or ground state is in some doubt; see the notes after the results.", "values": {"surface_energy_J_per_m2": 1.13, "ionisation_energy_eV": 3.45, "electron_affinity_eV": 2.99, "ionisation_energy_hse06_eV": 3.78, "electron_affinity_hse06_eV": 2.79, "gap_at_face_eV": 0.46, "tensile_surface_stress_averaged_over_directions_N_per_m": 2.7, "outer_atoms_move_out_from_slab_middle_A": {"N": {"least": -0.13, "greatest": -0.03}, "Y": 0.01, "Sc": -0.21}}, "structure": {"cell": {"a": 3.373, "c": 8.256}, "sites": [["Y", "2d", "1/3", "2/3", 0.3266], ["Sc", "1a", 0, 0, 0], ["N", "1b", 0, 0, 0.5], ["N", "2d", "1/3", "2/3", 0.8458]], "relaxed_in": "r²SCAN", "starting_structure": "a calculated one from the Open Quantum Materials Database", "slab": {"atoms": 48, "thickness_A": 19.1, "surface_cell": {"a": 3.37, "b": 10.11, "gamma": 90.0}}}, "ground_state": {"method": "r²SCAN", "program": "dft", "energy_above_hull_meV_per_atom": 51, "magnetic_order": "none"}, "notes_on_the_results": {"notes": ["The remaining notes are on the crystal's structure and ground state.", "In r²SCAN, a gap as narrow as this crystal's is often half the real one, or less."]}, "run_times": {"this_property": ["The learned potential PET-OMat, first guess at the structure, which DFT may not use (6 atoms): 9 s on 4 vCPUs (AMD EPYC).", "The learned potential PET-OMat, screening and relaxations of candidate slabs, 3 runs (at most 128 atoms): from 67 s (1 face) to 2.7 min (14 faces) on 16 vCPUs (AMD EPYC), summing to 5.1 min.", "r²SCAN relaxation in a fixed cell (30 atoms, 21 k-points, cell with vacuum, 4 steps): 39 s on 4 vCPUs (Intel Xeon 6975P-C).", "r²SCAN single point, 2 runs: 12 s (6 atoms, 405 k-points) and 45 s (30 atoms, 27 k-points, cell with vacuum) on 4 vCPUs (Intel Xeon).", "r²SCAN relaxation in a fixed cell, 5 runs (cell with vacuum): from 18 s (30 atoms, 21 k-points, 6 steps) to 61 s (84 atoms, 12 k-points, 4 steps) on 16 vCPUs (AMD EPYC), summing to 2.8 min.", "r²SCAN single point, 6 runs (cell with vacuum): from 15 s (30 atoms, 36 k-points) to 65 s (84 atoms, 20 k-points) on 16 vCPUs (AMD EPYC), summing to 3.1 min.", "r²SCAN single point, 4 runs: from 15 s (30 atoms, 10 k-points, cell with vacuum) to 24 s (12 atoms, 260 k-points) on 4 vCPUs (AMD EPYC), summing to 75 s.", "r²SCAN single point with band energies, 3 runs (cell with vacuum): from 32 s (42 atoms, 36 k-points, bands at 28 k-points) to 2.1 min (84 atoms, 20 k-points, bands at 20 k-points) on 16 vCPUs (AMD EPYC), summing to 3.2 min.", "r²SCAN single point with band energies (6 atoms, 243 k-points, bands at 1 k-point): 7 s on 4 vCPUs (AMD EPYC).", "HSE06 single point with band energies (6 atoms, 243 k-points, bands at 1 k-point): 21 s on 16 vCPUs (Intel Xeon).", "HSE06 single point, 3 runs (cell with vacuum): from 29 s (30 atoms, 10 k-points) to 2.0 min (60 atoms, 6 k-points) on 16 vCPUs (AMD EPYC), summing to 3.2 min.", "Together these used 4.9 vCPU-hours.", "These runs were for 3 cuts of its faces together."]}}